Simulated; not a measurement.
{"subject": "A step of wet etching: the Si–O bond of SiF₃–OSiH₃, attacked in water by H₃PO₄ with H₃O⁺, with 3 further water molecules", "context": "The cluster is a free molecule that stands for one site of SiO₂, with no lattice to hold it. The etchant is met in hot phosphoric acid. Clusters and etchants are crossed systematically, so this needn't be a workable etch, and one step's rate isn't a film's etch rate.", "cluster_smiles": "F[Si:1](F)(F)[O:2][SiH3]", "etchant_smiles": "[OH:3]P(O)(O)=O.[OH3+]", "numbered_atoms": "1 is the centre, 2 leaves it, and 3 or an atom like it attacks. Protons on N, O, S and halogens are free to move, so the names are of the starting forms.", "total_charge": 1, "method": {"search": "A learned potential (OrbMol-v2), with a correction for the solvent that we fitted to DFT, searched at random for the complexes, intermediates and saddles, with protons passing directly or by way of the other molecules. It kept only paths on which the named etchant breaks the named bond, though a water may bind the centre too, and which leave the cluster's other bonds whole. So an attack by another of the molecules, on another bond or on a capping group may be faster. Most of that search ran on a quicker network that we taught to copy the potential, which then refined the lowest. All structures are closed shells, so no path by way of radicals, or of the solid's own electrons and holes, was searched.", "structures_and_vibrations": "B3LYP-D4 in PySCF, in a C-PCM continuum of water with SMD's radii (but at least 2 Å for metals), then converged the lowest candidates, followed each saddle downhill to both its ends by relaxations in short steps, and gave the vibrations, by differences of its forces. Its basis is def2-SVP on H to F, and def2-TZVP on heavier atoms without the main groups' f functions, with diffuse functions on N, chalcogens and halogens. Every structure, vibration and energy here is from DFT or beyond. ", "energies": "Final energies are single points by PySCF, in the def2-TZVPD basis with density fitting, in SMD's continuum of water at 25 °C, with SMD18's radii for Br and I and at least 2 Å for each metal. Elements past Kr have def2's scalar-relativistic core potentials, and there is no other relativity, no spin–orbit coupling and no counterpoise correction. The second continuum is C-PCM, with 1.2 times the van der Waals radii (1.32 Å for H, and at least 2.4 Å for metals) and no surface tensions. The values in a vacuum are on the same structures. There most ions with two or more negative charges don't bind their last electrons, which only the basis holds in. CCSD(T) is a composite estimate of its basis limit in a vacuum, with ωB97M-V's solvation energy added: Hartree–Fock in quadruple zeta, MP2's correlation extrapolated from triple and quadruple zeta (both by PySCF), and Psi4's DLPNO-CCSD(T) less its local MP2 in triple zeta, with its normal cut-offs, but for a tight one on pairs and looser ones on triples. The bases are jun-cc-pV(n+d)Z for H, B to F and Al to Cl, cc-pwCVnZ for the d block, and aug-cc-pwCVnZ less its highest diffuse shell for the heavier p block, with core potentials from Cu on. The d block's outer cores and the heavier p block's d shells are correlated, and other cores are frozen. On 14 small reactions of ours, the local approximation was 0.014 eV (0.6% of their mean size) from canonical CCSD(T) on average, and at most 0.04 eV (3%), and bound every complex a little too weakly.", "charges_and_bond_orders": "Charges, Wiberg's bond orders (both in intrinsic atomic orbitals) and frontier levels are ωB97M-V's in SMD. Atoms are numbered by their lines in that point's own structure, and angles are in degrees.", "free_energies": "A free energy adds to each method's energy the zero-point and thermal terms of a rigid rotor and harmonic oscillator, with Grimme's free-rotor entropy for soft modes, at 1 mol/L. Each state is the lowest arrangement that was found for it, with no symmetry number or entropy of conformers, so values are for one bond. Changes of conformer and of hydrogen bonds, the moves of protons away from an intermediate's centre or within the reactants' and products' complexes, and a metal's uptake of water are all taken to be fast.", "barriers_and_rates": "The barrier is the largest rise in free energy along the path, from the separate reactants, their complex, or any intermediate that is reached before that rise's top. B3LYP-D4, with estimated thermal terms, judges which minima off the path are so reached. But where such a minimum seemed deep enough to raise the barrier, and its way in lay within about 30 kJ/mol of that top, ωB97M-V at 25 °C settles it for all methods. Every method's barrier is along the path that is lowest by ωB97M-V, which needn't be its own lowest. Rates are Eyring's, with no tunnelling or recrossing. The continuum is that of pure water at 25 °C at every temperature, which is a rough stand-in for a hot or concentrated bath, and its own entropy is counted in the energy. Bringing molecules together costs a gas's entropy here, so a barrier from the separate reactants probably grows too fast with temperature, by roughly 15 kJ/mol in 100 K, and these rates give no reliable activation energy."}, "known_errors": "These calculations missed their check against measurements, in every method. On 31 measured rates of molecules in water, ωB97M-V's barriers are 13 kJ/mol (17%) off on average, which is over a hundredfold in rate. It orders 49 of 53 clearly different pairs of molecules' rates rightly, but its differences are about as far off as the measured ones are large. Against 19 etch rates of Si, Ge and their compounds, each taken as one site's barrier, it's 27 kJ/mol (30%) off, and orders only 16 of 21 clear pairs rightly, so it doesn't predict selectivities. Its 22 activation energies are 30 kJ/mol (51%) too low on average. No molecule tested an oxidation, fluoride's attack on Si, or any bond of Si or Ge but Si–O, and nothing tested HfO₂, ZrO₂, a low-k film or any III–V compound but AlN. For Si–O bonds, ωB97M-V's barriers are 13 kJ/mol (19%) too high on average for four methylsiloxanes with H₃O⁺ and OH⁻, but 30 (30%) too low against six etch rates of silica. In our own tests, three new searches in place of the one, with an earlier and less thorough way of following them up, moved 102 barriers by 4 kJ/mol (6%) on average, 13 of them by over 10, and by at most 26. Converging and vibrating the structures again in a triple-zeta basis on every atom moved 21 smaller cases' barriers by 1.2 kJ/mol (1.4%) on average, and by at most 4. The forces leave out the grid's response. Adding it, on a finer grid, moved 34 structures' free energies by 0.3 kJ/mol on average (0.4% of a typical barrier), and by at most 3.", "separate_reactants": {"about": "The zero of every level is the cluster alone at 1 mol/L, and the etchant together with its waters at 1 mol/L, each in the continuum. That leaves out the coming together of H₃PO₄ and H₃O⁺ from a dilute bath, whose free energy is +10 kJ/mol by ωB97M-V at 1 mol/L, from three waters round each. The etchant's waters are arranged as in a further search, for forms with fewer hydrogen bonds, whose softer vibrations lower the free energy. ", "cluster": {"centre": "Si2", "centre's_charge": 2.16, "centre's_neighbours": [{"atoms": "Si2–O5", "group": "O(Si), which leaves", "length_ang": 1.569, "bond_order": 0.81, "charge": -1.02, "hydrogen_bonds_accepted": 0}, {"atoms": "Si2–F1", "group": "F", "length_ang": 1.585, "bond_order": 0.66, "charge": -0.57, "hydrogen_bonds_accepted": 0, "angle_from_the_leaving_atom": 112}, {"atoms": "Si2–F3", "group": "F", "length_ang": 1.586, "bond_order": 0.66, "charge": -0.57, "hydrogen_bonds_accepted": 0, "angle_from_the_leaving_atom": 112}, {"atoms": "Si2–F4", "group": "F", "length_ang": 1.586, "bond_order": 0.66, "charge": -0.57, "hydrogen_bonds_accepted": 0, "angle_from_the_leaving_atom": 112}], "highest_filled_eV": -11.712, "lowest_empty_eV": 0.612}, "etchant_with_its_waters": {"molecules": "H₄PO₄⁺ + 4 H₂O", "highest_filled_eV": -12.009, "imaginary_modes_counted_as_real_per_cm": ["22i"]}}, "mechanism": "associative: the centre takes a new group, and the bond breaks afterwards", "lowest_path_found": [{"point": "the reactants' complex", "molecules": "Si₂H₃OF₃ + H₃PO₄ + H₃O⁺ + 3 H₂O", "free_energy_at_25_C_kJ_per_mol": {"ωB97M-V": 37.1, "PBE0-D3(BJ)": 38.8, "r²SCAN-D4": 35.7, "LC-ωPBE-D3(BJ)": 43.0, "ωB97M-V in C-PCM": 53.8}, "energy_without_thermal_terms_by_ωB97M-V_kJ_per_mol": -49.7, "centre": "Si2", "centre's_charge": 2.11, "centre's_neighbours": [{"atoms": "Si2–O5", "group": "O(Si), which leaves", "length_ang": 1.579, "bond_order": 0.81, "charge": -1.01, "hydrogen_bonds_accepted": 0}, {"atoms": "Si2–F1", "group": "F", "length_ang": 1.586, "bond_order": 0.66, "charge": -0.56, "hydrogen_bonds_accepted": 0, "angle_from_the_leaving_atom": 116}, {"atoms": "Si2–F3", "group": "F", "length_ang": 1.59, "bond_order": 0.65, "charge": -0.56, "hydrogen_bonds_accepted": 0, "angle_from_the_leaving_atom": 116}, {"atoms": "Si2–F4", "group": "F", "length_ang": 1.596, "bond_order": 0.65, "charge": -0.58, "hydrogen_bonds_accepted": 0, "angle_from_the_leaving_atom": 107}]}, {"point": "saddle 1", "what": "Between the two ends of its descents, Si2–O11 forms.", "unstable_mode_per_cm": "157i", "that_mode_mostly_changes": ["Si2–O11"], "free_energy_at_25_C_kJ_per_mol": {"ωB97M-V": 47.1, "PBE0-D3(BJ)": 49.6, "r²SCAN-D4": 46.7, "LC-ωPBE-D3(BJ)": 51.9, "ωB97M-V in C-PCM": 65.7}, "energy_without_thermal_terms_by_ωB97M-V_kJ_per_mol": -39.6, "centre": "Si2", "centre's_charge": 2.06, "centre's_neighbours": [{"atoms": "Si2–O5", "group": "O(Si), which leaves", "length_ang": 1.603, "bond_order": 0.76, "charge": -1.02, "hydrogen_bonds_accepted": 0}, {"atoms": "Si2–F1", "group": "F", "length_ang": 1.594, "bond_order": 0.65, "charge": -0.57, "hydrogen_bonds_accepted": 0, "angle_from_the_leaving_atom": 119}, {"atoms": "Si2–F3", "group": "F", "length_ang": 1.602, "bond_order": 0.63, "charge": -0.57, "hydrogen_bonds_accepted": 0, "angle_from_the_leaving_atom": 118}, {"atoms": "Si2–F4", "group": "F", "length_ang": 1.627, "bond_order": 0.6, "charge": -0.6, "hydrogen_bonds_accepted": 0, "angle_from_the_leaving_atom": 102}, {"atoms": "Si2–O11", "group": "O(P)", "length_ang": 2.257, "bond_order": 0.23, "charge": -0.97, "hydrogen_bonds_accepted": 1, "angle_from_the_leaving_atom": 84}]}, {"point": "intermediate 1", "what": "an adduct", "molecules": "Si₂H₆PO₅F₃ + H₃O⁺ + 3 H₂O", "free_energy_at_25_C_kJ_per_mol": {"ωB97M-V": 29.0, "PBE0-D3(BJ)": 30.0, "r²SCAN-D4": 27.2, "LC-ωPBE-D3(BJ)": 30.9, "ωB97M-V in C-PCM": 51.7}, "energy_without_thermal_terms_by_ωB97M-V_kJ_per_mol": -61.9, "centre": "Si2", "centre's_charge": 2.02, "centre's_neighbours": [{"atoms": "Si2–O5", "group": "O(Si), which leaves", "length_ang": 1.664, "bond_order": 0.67, "charge": -0.99, "hydrogen_bonds_accepted": 1}, {"atoms": "Si2–F1", "group": "F", "length_ang": 1.625, "bond_order": 0.61, "charge": -0.59, "hydrogen_bonds_accepted": 0, "angle_from_the_leaving_atom": 121}, {"atoms": "Si2–F3", "group": "F", "length_ang": 1.634, "bond_order": 0.59, "charge": -0.58, "hydrogen_bonds_accepted": 1, "angle_from_the_leaving_atom": 121}, {"atoms": "Si2–F4", "group": "F", "length_ang": 1.68, "bond_order": 0.54, "charge": -0.62, "hydrogen_bonds_accepted": 0, "angle_from_the_leaving_atom": 92}, {"atoms": "Si2–O11", "group": "O(P)", "length_ang": 1.784, "bond_order": 0.49, "charge": -0.96, "hydrogen_bonds_accepted": 0, "angle_from_the_leaving_atom": 89}]}, {"point": "saddle 2", "what": "Between the two ends of its descents, H25 moves from O13 to O5.", "unstable_mode_per_cm": "509i", "that_mode_mostly_changes": ["O13–H25", "O5–H25"], "free_energy_at_25_C_kJ_per_mol": {"ωB97M-V": 52.2, "PBE0-D3(BJ)": 46.5, "r²SCAN-D4": 41.2, "LC-ωPBE-D3(BJ)": 49.5, "ωB97M-V in C-PCM": 70.1}, "energy_without_thermal_terms_by_ωB97M-V_kJ_per_mol": -27.1, "centre": "Si2", "centre's_charge": 2.04, "centre's_neighbours": [{"atoms": "Si2–O5", "group": "OH(Si), which leaves", "length_ang": 1.787, "bond_order": 0.49, "charge": -0.91, "hydrogen_bonds_accepted": 0}, {"atoms": "Si2–F1", "group": "F", "length_ang": 1.624, "bond_order": 0.61, "charge": -0.57, "hydrogen_bonds_accepted": 0, "angle_from_the_leaving_atom": 88}, {"atoms": "Si2–F3", "group": "F", "length_ang": 1.678, "bond_order": 0.54, "charge": -0.6, "hydrogen_bonds_accepted": 1, "angle_from_the_leaving_atom": 178}, {"atoms": "Si2–F4", "group": "F", "length_ang": 1.618, "bond_order": 0.62, "charge": -0.58, "hydrogen_bonds_accepted": 0, "angle_from_the_leaving_atom": 89}, {"atoms": "Si2–O11", "group": "O(P)", "length_ang": 1.676, "bond_order": 0.61, "charge": -0.96, "hydrogen_bonds_accepted": 0, "angle_from_the_leaving_atom": 88}], "other_changing_bonds": [{"atoms": "O5–H25", "length_ang": 1.204, "bond_order": 0.41}, {"atoms": "O13–H25", "length_ang": 1.212, "bond_order": 0.41}]}, {"point": "intermediate 2", "what": "an adduct", "molecules": "Si₂H₇PO₅F₃⁺ + 4 H₂O", "free_energy_at_25_C_kJ_per_mol": {"ωB97M-V": 50.0, "PBE0-D3(BJ)": 45.7, "r²SCAN-D4": 41.3, "LC-ωPBE-D3(BJ)": 48.7, "ωB97M-V in C-PCM": 62.2}, "energy_without_thermal_terms_by_ωB97M-V_kJ_per_mol": -30.8, "centre": "Si2", "centre's_charge": 2.05, "centre's_neighbours": [{"atoms": "Si2–O5", "group": "OH(Si), which leaves", "length_ang": 1.835, "bond_order": 0.44, "charge": -0.85, "hydrogen_bonds_accepted": 0}, {"atoms": "Si2–F1", "group": "F", "length_ang": 1.619, "bond_order": 0.61, "charge": -0.57, "hydrogen_bonds_accepted": 0, "angle_from_the_leaving_atom": 86}, {"atoms": "Si2–F3", "group": "F", "length_ang": 1.663, "bond_order": 0.56, "charge": -0.6, "hydrogen_bonds_accepted": 1, "angle_from_the_leaving_atom": 177}, {"atoms": "Si2–F4", "group": "F", "length_ang": 1.612, "bond_order": 0.63, "charge": -0.58, "hydrogen_bonds_accepted": 0, "angle_from_the_leaving_atom": 88}, {"atoms": "Si2–O11", "group": "O(P)", "length_ang": 1.664, "bond_order": 0.63, "charge": -0.97, "hydrogen_bonds_accepted": 0, "angle_from_the_leaving_atom": 88}]}, {"point": "held point 1", "what": "No clearly lower saddle was found for this part, in which Si2–O5 breaks. So B3LYP-D4 held that bond at a series of lengths, and relaxed each structure from its neighbour, starting from an arrangement that the learned potential had searched for. This is that scan's highest point.", "scan's_lengths_ang": [1.84, 1.95, 2.11, 2.28, 2.44, 2.6, 2.76, 2.92, 3.08, 3.24, 3.4], "scan's_B3LYP-D4_energies_above_a_minimum_with_the_bond_whole_kJ_per_mol": [0.1, 0.1, 5.6, 10.3, 10.9, 11.2, 11.5, 12.0, 12.9, 14.1, 15.5], "free_energy_at_25_C_kJ_per_mol": {"ωB97M-V": 66.5, "PBE0-D3(BJ)": 61.6, "r²SCAN-D4": 60.2, "LC-ωPBE-D3(BJ)": 67.1, "ωB97M-V in C-PCM": 87.1}, "energy_without_thermal_terms_by_ωB97M-V_kJ_per_mol": -15.0, "centre": "Si2", "centre's_charge": 2.15, "centre's_neighbours": [{"atoms": "Si2–O5", "group": "OH(Si), which leaves", "length_ang": 3.397, "bond_order": 0, "charge": -0.92, "hydrogen_bonds_accepted": 0}, {"atoms": "Si2–F1", "group": "F", "length_ang": 1.577, "bond_order": 0.67, "charge": -0.55, "hydrogen_bonds_accepted": 0, "angle_from_the_leaving_atom": 69}, {"atoms": "Si2–F3", "group": "F", "length_ang": 1.578, "bond_order": 0.67, "charge": -0.56, "hydrogen_bonds_accepted": 0, "angle_from_the_leaving_atom": 69}, {"atoms": "Si2–F4", "group": "F", "length_ang": 1.58, "bond_order": 0.67, "charge": -0.56, "hydrogen_bonds_accepted": 0, "angle_from_the_leaving_atom": 173}, {"atoms": "Si2–O11", "group": "O(P)", "length_ang": 1.589, "bond_order": 0.75, "charge": -0.98, "hydrogen_bonds_accepted": 0, "angle_from_the_leaving_atom": 76}]}, {"point": "the products' complex", "molecules": "SiH₄PO₅F₃ + SiH₄O + H₃O⁺ + 2 H₂O", "free_energy_at_25_C_kJ_per_mol": {"ωB97M-V": 39.9, "PBE0-D3(BJ)": 41.1, "r²SCAN-D4": 38.8, "LC-ωPBE-D3(BJ)": 40.7, "ωB97M-V in C-PCM": 59.8}, "energy_without_thermal_terms_by_ωB97M-V_kJ_per_mol": -51.5, "centre": "Si2", "centre's_charge": 2.03, "centre's_neighbours": [{"atoms": "Si2–O5", "group": "OH(Si), which leaves", "length_ang": 3.801, "bond_order": 0, "charge": -0.85, "hydrogen_bonds_accepted": 1}, {"atoms": "Si2–F1", "group": "F", "length_ang": 1.674, "bond_order": 0.55, "charge": -0.63, "hydrogen_bonds_accepted": 0}, {"atoms": "Si2–F3", "group": "F", "length_ang": 1.629, "bond_order": 0.6, "charge": -0.59, "hydrogen_bonds_accepted": 0}, {"atoms": "Si2–F4", "group": "F", "length_ang": 1.622, "bond_order": 0.61, "charge": -0.59, "hydrogen_bonds_accepted": 0}, {"atoms": "Si2–O11", "group": "O(P)", "length_ang": 1.796, "bond_order": 0.48, "charge": -0.96, "hydrogen_bonds_accepted": 0}, {"atoms": "Si2–O14", "group": "OH", "length_ang": 1.667, "bond_order": 0.68, "charge": -0.85, "hydrogen_bonds_accepted": 1}]}], "barrier": {"at_25_C_kJ_per_mol": {"ωB97M-V": 66.5, "PBE0-D3(BJ)": 61.6, "r²SCAN-D4": 60.2, "LC-ωPBE-D3(BJ)": 67.1, "ωB97M-V in C-PCM": 87.1}, "range_over_the_methods_kJ_per_mol": 26.9, "that_range_as_percent_of_ωB97M-V's_barrier": 40, "by_ωB97M-V_it_runs": "from the separate reactants to held point 1", "its_parts_by_ωB97M-V_kJ_per_mol": {"energy_in_a_vacuum": 37.2, "the_continuum": -52.2, "zero_point_energy": 15.5, "thermal_enthalpy": -5.7, "minus_T_times_entropy": 71.8}, "the_same_rise_by_the_structures'_B3LYP-D4_kJ_per_mol": 55.8}, "rates": [{"celsius": 25, "barrier_by_ωB97M-V_kJ_per_mol": 66.5, "log10_of_the_rate_per_second_with_1_mol_per_L_of_etchant_with_its_parts_together": {"ωB97M-V": 1.1, "PBE0-D3(BJ)": 2.0, "r²SCAN-D4": 2.2, "LC-ωPBE-D3(BJ)": 1.0, "ωB97M-V in C-PCM": -2.5}}, {"celsius": 80, "barrier_by_ωB97M-V_kJ_per_mol": 79.3, "log10_of_the_rate_per_second_with_1_mol_per_L_of_etchant_with_its_parts_together": {"ωB97M-V": 1.1, "PBE0-D3(BJ)": 1.9, "r²SCAN-D4": 2.1, "LC-ωPBE-D3(BJ)": 1.0, "ωB97M-V in C-PCM": -1.9}}, {"celsius": 160, "barrier_by_ωB97M-V_kJ_per_mol": 97.7, "log10_of_the_rate_per_second_with_1_mol_per_L_of_etchant_with_its_parts_together": {"ωB97M-V": 1.2, "PBE0-D3(BJ)": 1.8, "r²SCAN-D4": 1.9, "LC-ωPBE-D3(BJ)": 1.1, "ωB97M-V in C-PCM": -1.3}}], "other_minima": [{"point": "intermediate 3", "what": "an adduct", "molecules": "Si₂H₉PO₆F₃⁺ + 3 H₂O", "free_energy_at_25_C_kJ_per_mol": {"ωB97M-V": 36.1, "PBE0-D3(BJ)": 47.3, "r²SCAN-D4": 39.4, "LC-ωPBE-D3(BJ)": 39.0, "ωB97M-V in C-PCM": 50.1}, "energy_without_thermal_terms_by_ωB97M-V_kJ_per_mol": -55.6, "centre": "Si2", "centre's_charge": 1.96, "centre's_neighbours": [{"atoms": "Si2–O5", "group": "OH(Si), which leaves", "length_ang": 1.854, "bond_order": 0.42, "charge": -0.81, "hydrogen_bonds_accepted": 0}, {"atoms": "Si2–F1", "group": "F", "length_ang": 1.665, "bond_order": 0.55, "charge": -0.63, "hydrogen_bonds_accepted": 0, "angle_from_the_leaving_atom": 93}, {"atoms": "Si2–F3", "group": "F", "length_ang": 1.672, "bond_order": 0.52, "charge": -0.62, "hydrogen_bonds_accepted": 0, "angle_from_the_leaving_atom": 87}, {"atoms": "Si2–F4", "group": "F", "length_ang": 1.665, "bond_order": 0.54, "charge": -0.63, "hydrogen_bonds_accepted": 0, "angle_from_the_leaving_atom": 88}, {"atoms": "Si2–O11", "group": "O(P)", "length_ang": 1.794, "bond_order": 0.47, "charge": -0.95, "hydrogen_bonds_accepted": 0, "angle_from_the_leaving_atom": 90}, {"atoms": "Si2–O14", "group": "OH₂", "length_ang": 1.819, "bond_order": 0.46, "charge": -0.69, "hydrogen_bonds_accepted": 0, "angle_from_the_leaving_atom": 177}]}, {"point": "intermediate 4", "what": "an adduct", "molecules": "Si₂H₈PO₆F₃ + H₃O⁺ + 2 H₂O", "free_energy_at_25_C_kJ_per_mol": {"ωB97M-V": 46.1, "PBE0-D3(BJ)": 57.5, "r²SCAN-D4": 48.6, "LC-ωPBE-D3(BJ)": 51.4, "ωB97M-V in C-PCM": 68.8}, "energy_without_thermal_terms_by_ωB97M-V_kJ_per_mol": -57.0, "centre": "Si2", "centre's_charge": 1.95, "centre's_neighbours": [{"atoms": "Si2–O5", "group": "O(Si), which leaves", "length_ang": 1.733, "bond_order": 0.55, "charge": -0.99, "hydrogen_bonds_accepted": 1}, {"atoms": "Si2–F1", "group": "F", "length_ang": 1.703, "bond_order": 0.51, "charge": -0.62, "hydrogen_bonds_accepted": 1, "angle_from_the_leaving_atom": 171}, {"atoms": "Si2–F3", "group": "F", "length_ang": 1.672, "bond_order": 0.53, "charge": -0.62, "hydrogen_bonds_accepted": 0, "angle_from_the_leaving_atom": 93}, {"atoms": "Si2–F4", "group": "F", "length_ang": 1.665, "bond_order": 0.55, "charge": -0.63, "hydrogen_bonds_accepted": 0, "angle_from_the_leaving_atom": 95}, {"atoms": "Si2–O11", "group": "O(P)", "length_ang": 1.813, "bond_order": 0.45, "charge": -0.95, "hydrogen_bonds_accepted": 0, "angle_from_the_leaving_atom": 87}, {"atoms": "Si2–O14", "group": "OH₂", "length_ang": 1.923, "bond_order": 0.38, "charge": -0.68, "hydrogen_bonds_accepted": 0, "angle_from_the_leaving_atom": 87}]}], "ways_into_side_wells": [{"from": "intermediate 1", "to": "intermediate 4", "point": "saddle 3", "what": "Between the two ends of its descents, Si2–O14 forms and H20 moves from O14 to O9.", "unstable_mode_per_cm": "51i", "that_mode_mostly_changes": ["Si2–O14"], "free_energy_at_25_C_kJ_per_mol": {"ωB97M-V": 56.6, "PBE0-D3(BJ)": 64.3, "r²SCAN-D4": 57.0, "LC-ωPBE-D3(BJ)": 61.7, "ωB97M-V in C-PCM": 75.3}, "energy_without_thermal_terms_by_ωB97M-V_kJ_per_mol": -41.7, "centre": "Si2", "centre's_charge": 1.99, "centre's_neighbours": [{"atoms": "Si2–O5", "group": "O(Si), which leaves", "length_ang": 1.697, "bond_order": 0.61, "charge": -0.99, "hydrogen_bonds_accepted": 1}, {"atoms": "Si2–F1", "group": "F", "length_ang": 1.653, "bond_order": 0.57, "charge": -0.61, "hydrogen_bonds_accepted": 0, "angle_from_the_leaving_atom": 156}, {"atoms": "Si2–F3", "group": "F", "length_ang": 1.627, "bond_order": 0.59, "charge": -0.6, "hydrogen_bonds_accepted": 0, "angle_from_the_leaving_atom": 103}, {"atoms": "Si2–F4", "group": "F", "length_ang": 1.672, "bond_order": 0.55, "charge": -0.61, "hydrogen_bonds_accepted": 0, "angle_from_the_leaving_atom": 90}, {"atoms": "Si2–O11", "group": "O(P)", "length_ang": 1.786, "bond_order": 0.5, "charge": -0.95, "hydrogen_bonds_accepted": 0, "angle_from_the_leaving_atom": 87}, {"atoms": "Si2–O14", "group": "OH₂", "length_ang": 2.58, "bond_order": 0.12, "charge": -0.69, "hydrogen_bonds_accepted": 1, "angle_from_the_leaving_atom": 81}], "other_changing_bonds": [{"atoms": "O9–H20", "length_ang": 1.033, "bond_order": 0.63}, {"atoms": "O14–H20", "length_ang": 1.522, "bond_order": 0.19}]}, {"from": "intermediate 4", "to": "intermediate 3", "point": "saddle 4", "what": "Between the two ends of its descents, H21 moves from O10 to O15 and H25 moves from O13 to O5.", "unstable_mode_per_cm": "535i", "that_mode_mostly_changes": ["O5–H25", "O13–H25"], "free_energy_at_25_C_kJ_per_mol": {"ωB97M-V": 47.0, "PBE0-D3(BJ)": 53.1, "r²SCAN-D4": 43.7, "LC-ωPBE-D3(BJ)": 46.9, "ωB97M-V in C-PCM": 74.8}, "energy_without_thermal_terms_by_ωB97M-V_kJ_per_mol": -43.4, "centre": "Si2", "centre's_charge": 1.96, "centre's_neighbours": [{"atoms": "Si2–O5", "group": "O(Si), which leaves", "length_ang": 1.775, "bond_order": 0.5, "charge": -0.91, "hydrogen_bonds_accepted": 1}, {"atoms": "Si2–F1", "group": "F", "length_ang": 1.669, "bond_order": 0.53, "charge": -0.61, "hydrogen_bonds_accepted": 0, "angle_from_the_leaving_atom": 90}, {"atoms": "Si2–F3", "group": "F", "length_ang": 1.683, "bond_order": 0.53, "charge": -0.61, "hydrogen_bonds_accepted": 1, "angle_from_the_leaving_atom": 169}, {"atoms": "Si2–F4", "group": "F", "length_ang": 1.653, "bond_order": 0.56, "charge": -0.62, "hydrogen_bonds_accepted": 0, "angle_from_the_leaving_atom": 95}, {"atoms": "Si2–O11", "group": "O(P)", "length_ang": 1.775, "bond_order": 0.49, "charge": -0.96, "hydrogen_bonds_accepted": 0, "angle_from_the_leaving_atom": 87}, {"atoms": "Si2–O14", "group": "OH₂", "length_ang": 1.965, "bond_order": 0.35, "charge": -0.66, "hydrogen_bonds_accepted": 0, "angle_from_the_leaving_atom": 85}], "other_changing_bonds": [{"atoms": "O5–H25", "length_ang": 1.231, "bond_order": 0.39}, {"atoms": "O10–H21", "length_ang": 1.074, "bond_order": 0.57}, {"atoms": "O13–H25", "length_ang": 1.193, "bond_order": 0.43}, {"atoms": "O15–H21", "length_ang": 1.402, "bond_order": 0.26}]}], "net_reaction": {"about": "That bond's reaction with the neutral reagent, between separate molecules in the continuum with no explicit water, each at 1 mol/L but for water, which is pure. Against eight measured equilibria, ωB97M-V's net reactions are 28 kJ/mol (109%) too favourable for the four in which HF replaces a borate's OH, and 6 (47%) off on average for the rest.", "smiles": "F[Si](F)(F)O[SiH3] + O=P(O)(O)O >> O=P(O)(O)O[Si](F)(F)F + O[SiH3]", "free_energy_at_25_C_kJ_per_mol": {"ωB97M-V": 25.9, "PBE0-D3(BJ)": 25.7, "r²SCAN-D4": 24.9, "LC-ωPBE-D3(BJ)": 26.6, "CCSD(T)": 26.6, "ωB97M-V in C-PCM": 27.4}, "energy_without_thermal_terms_by_ωB97M-V_kJ_per_mol": 24.5}, "other_saddles_or_held_points": {"about": "These are the structures' own B3LYP-D4 energies, with no thermal terms, above the reactants' complex. None is on the paths above.", "list": [{"between": ["intermediate 3", "an adduct"], "is_a_saddle": true, "energy_kJ_per_mol": 19.4, "changing_bonds_ang": ["O–H 1.23", "O–H 1.18"]}, {"between": ["the products' complex", "an adduct"], "is_a_saddle": true, "energy_kJ_per_mol": 34.1, "changing_bonds_ang": ["Si–O 2.81"]}, {"between": ["the products' complex", "intermediate 3"], "is_a_saddle": true, "energy_kJ_per_mol": 41.8, "changing_bonds_ang": ["Si–O 2.36", "O–H 1.16", "O–H 1.07", "O–H 1.41", "O–H 1.25"]}, {"between": ["the products' complex", "intermediate 1"], "is_a_saddle": true, "energy_kJ_per_mol": 42.7, "changing_bonds_ang": ["Si–O 2.19", "O–H 1.02", "O–H 1.55"]}]}, "starts_in_the_search": 9419, "doubts": ["Some of these results are doubtful; see the notes after them."], "series": ["Si–OSiH₃, with OH or F on the centre, in which what changes is the number of F groups on the centre", "Si–OSiH₃, with F or OSiH₃ on the centre, in which what changes is the number of OSiH₃ groups on the centre", "SiF₃ bound to another Si through O, in which what changes is the group that leaves", "Si–OSiH₃, with F or CH₃ on the centre, in which what changes is the number of CH₃ groups on the centre", "SiF₃ bound to SiH₃ through a bridge, in which what changes is the bridge", "SiF₃–OSiH₃ with each etchant"], "structures_ang": {"the separate cluster": ["F -0.840 -1.371 2.127", "Si -1.008 -0.107 1.184", "F -0.867 1.173 2.108", "F -2.503 -0.129 0.655", "O 0.038 -0.112 0.014", "Si 1.081 0.096 -1.262", "H 1.416 1.532 -1.351", "H 0.395 -0.367 -2.486", "H 2.287 -0.714 -0.989"], "the reactants' complex": ["F 2.163 -1.376 -1.716", "Si 2.219 0.176 -2.039", "F 2.275 0.994 -0.677", "F 3.681 0.381 -2.645", "O 1.188 0.697 -3.115", "Si -0.378 0.894 -3.652", "O -2.143 -1.343 0.427", "P -0.729 -1.423 -0.245", "O 0.255 -2.021 0.819", "O -0.899 -2.516 -1.368", "O -0.254 -0.161 -0.865", "O -0.153 1.275 2.583", "O -0.709 2.194 0.324", "O -2.163 -0.408 2.903", "O 1.880 -0.280 1.949", "H -1.066 -0.411 -3.700", "H -1.087 1.861 -2.792", "H -0.247 1.442 -5.020", "H -2.173 -0.993 1.369", "H 0.912 -1.383 1.236", "H -1.240 -3.382 -1.081", "H -0.375 1.726 1.653", "H 0.662 0.704 2.427", "H -0.914 0.644 2.779", "H -0.072 2.853 0.007", "H -0.546 1.374 -0.214", "H -2.012 -1.107 3.563", "H -2.997 0.020 3.163", "H 2.438 0.173 1.292", "H 2.482 -0.606 2.639"], "saddle 1": ["F 0.044 1.248 -3.340", "Si 1.152 0.649 -2.364", "F 1.528 1.558 -1.099", "F 2.455 1.017 -3.267", "O 1.287 -0.942 -2.224", "Si 2.318 -2.237 -2.066", "O -2.510 -0.627 0.392", "P -1.210 -0.865 -0.428", "O -0.137 -1.534 0.489", "O -1.699 -1.976 -1.429", "O -0.702 0.371 -1.107", "O -0.323 1.774 2.328", "O -1.146 2.745 0.157", "O -2.262 0.082 2.904", "O 1.593 0.174 1.486", "H 3.217 -2.292 -3.240", "H 3.103 -2.075 -0.823", "H 1.473 -3.448 -2.000", "H -2.414 -0.369 1.364", "H 0.562 -0.918 0.876", "H -1.134 -2.121 -2.209", "H -1.048 1.146 2.634", "H -0.679 2.225 1.448", "H 0.459 1.196 2.063", "H -1.086 1.939 -0.410", "H -2.087 2.978 0.190", "H -2.032 -0.648 3.504", "H -3.066 0.486 3.274", "H 2.090 0.619 0.777", "H 2.255 -0.153 2.118"], "intermediate 1": ["F -1.885 -0.561 1.880", "Si -1.914 0.228 0.459", "F -2.693 -0.495 -0.782", "F -3.333 1.013 0.898", "O -1.113 1.672 0.254", "Si -1.691 3.246 0.406", "O 1.414 -2.043 -0.905", "P 0.407 -1.850 0.265", "O 1.154 -1.737 1.620", "O -0.415 -3.142 0.416", "O -0.427 -0.617 -0.046", "O -2.389 -3.340 -1.143", "O 1.498 1.679 -0.134", "O 2.561 0.452 1.914", "O 2.113 0.148 -2.156", "H -2.794 3.481 -0.549", "H -2.123 3.503 1.796", "H -0.533 4.102 0.068", "H 1.699 -1.219 -1.415", "H 1.729 -0.916 1.758", "H -1.207 -3.270 -0.251", "H -2.659 -2.410 -1.260", "H 0.498 1.617 -0.009", "H -2.155 -3.654 -2.032", "H 1.934 1.244 0.671", "H 1.745 1.128 -0.949", "H 3.524 0.330 1.848", "H 2.408 0.899 2.765", "H 3.048 0.190 -2.421", "H 1.600 0.322 -2.964"], "saddle 2": ["F -1.189 -1.281 -2.599", "Si -0.081 -0.574 -1.645", "F 0.073 0.682 -2.746", "F 1.500 -0.897 -1.768", "O -0.252 -1.944 -0.510", "Si -1.286 -3.279 -0.566", "O -1.077 1.810 1.611", "P -0.475 1.872 0.190", "O -1.333 2.903 -0.544", "O 0.998 2.311 0.168", "O -0.587 0.449 -0.417", "O -0.420 -0.174 3.146", "O 1.082 -1.544 1.461", "O -0.942 3.245 -2.980", "O 2.748 0.701 0.916", "H -0.998 -4.023 0.678", "H -0.973 -4.096 -1.756", "H -2.690 -2.819 -0.591", "H -0.806 1.042 2.220", "H -1.151 3.098 -1.569", "H 3.384 0.526 0.203", "H 0.057 0.110 3.945", "H 1.455 -2.356 1.846", "H -1.208 -0.645 3.466", "H 0.406 -1.792 0.486", "H 0.514 -1.100 2.162", "H -0.270 3.919 -3.174", "H -0.528 2.388 -3.204", "H 1.749 1.628 0.481", "H 2.302 -0.156 1.089"], "intermediate 2": ["F -1.362 -1.362 -2.491", "Si -0.216 -0.567 -1.668", "F -0.200 0.654 -2.797", "F 1.351 -0.872 -1.892", "O -0.268 -1.968 -0.485", "Si -1.179 -3.413 -0.538", "O -1.152 1.819 1.592", "P -0.515 1.863 0.187", "O -1.353 2.893 -0.579", "O 0.959 2.270 0.179", "O -0.644 0.429 -0.405", "O -0.492 -0.101 3.180", "O 1.138 -1.475 1.512", "O -0.692 3.421 -2.934", "O 2.706 0.658 0.794", "H -0.747 -4.147 0.668", "H -0.830 -4.136 -1.775", "H -2.613 -3.072 -0.484", "H -0.884 1.064 2.226", "H -1.058 3.159 -1.554", "H 3.253 0.442 0.021", "H -0.060 0.221 3.990", "H 1.552 -2.251 1.924", "H -1.271 -0.599 3.482", "H 0.331 -1.809 0.376", "H 0.562 -1.053 2.203", "H 0.076 4.013 -2.993", "H -0.372 2.548 -3.229", "H 1.737 1.551 0.445", "H 2.244 -0.181 1.045"], "held point 1": ["F 1.488 -1.094 -1.213", "Si 1.634 0.475 -1.289", "F 1.489 0.926 -2.794", "F 3.106 0.844 -0.849", "O -1.361 -0.514 -2.549", "Si -1.615 -2.100 -2.170", "O -1.248 0.170 0.979", "P -0.494 1.509 0.767", "O -1.520 2.496 0.165", "O 0.191 2.080 1.953", "O 0.578 1.234 -0.377", "O 0.115 -1.870 1.774", "O 2.699 -0.951 1.827", "O -3.012 1.543 -1.705", "O 2.585 1.436 2.503", "H -0.650 -2.879 -2.978", "H -3.002 -2.515 -2.509", "H -1.388 -2.378 -0.730", "H -0.717 -0.635 1.313", "H -2.127 2.144 -0.579", "H 3.196 1.950 1.946", "H -0.187 -2.222 2.627", "H 3.225 -1.484 2.443", "H -0.013 -2.592 1.135", "H -1.976 0.178 -2.216", "H 1.788 -1.337 1.840", "H -3.178 2.167 -2.431", "H -3.891 1.275 -1.387", "H 1.626 1.741 2.283", "H 2.660 0.406 2.223"], "the products' complex": ["F -0.499 3.470 -0.680", "Si -0.463 1.817 -0.414", "F 0.075 2.046 1.106", "F -2.066 1.704 -0.634", "O -2.524 0.600 2.539", "Si -2.480 2.127 3.237", "O 1.654 -0.767 1.114", "P 0.144 -0.979 0.824", "O -0.093 -2.396 0.235", "O -0.510 -0.935 2.221", "O -0.434 0.043 -0.139", "O 1.553 -0.600 -2.623", "O 3.341 -1.264 -0.825", "O 0.585 1.566 -1.687", "O -0.242 -2.501 -2.367", "H -1.193 2.171 3.958", "H -3.619 2.271 4.173", "H -2.557 3.174 2.194", "H 2.313 -0.976 0.376", "H -0.166 -2.473 -0.772", "H -1.339 -0.347 2.343", "H 2.287 -0.875 -1.985", "H 4.137 -0.705 -0.806", "H 0.849 -1.323 -2.588", "H -3.276 0.351 1.977", "H 3.661 -2.182 -0.858", "H 0.844 2.357 -2.186", "H 1.141 0.264 -2.251", "H 0.003 -3.352 -2.769", "H -1.127 -2.289 -2.712"], "intermediate 3": ["F -0.370 2.896 -1.409", "Si -0.164 1.411 -0.685", "F 1.362 1.838 -0.155", "F -1.726 0.969 -1.056", "O -0.791 2.023 0.948", "Si 0.122 2.802 2.169", "O 0.380 -2.590 0.834", "P -0.585 -1.520 0.283", "O -1.164 -1.979 -1.103", "O -1.695 -1.452 1.357", "O 0.119 -0.207 0.038", "O 2.460 -0.833 -2.271", "O 2.288 -3.185 -0.765", "O 0.480 0.723 -2.242", "O -2.980 0.801 1.651", "H 0.710 4.020 1.586", "H 1.144 1.876 2.691", "H -0.882 3.120 3.203", "H 1.152 -2.865 0.216", "H -1.641 -2.828 -1.112", "H -2.245 -0.606 1.452", "H 2.379 -1.656 -1.735", "H 2.097 -3.968 -1.310", "H 1.298 0.072 -2.225", "H -1.692 1.643 1.221", "H 3.129 -3.378 -0.318", "H 0.606 1.359 -2.966", "H 3.251 -0.383 -1.933", "H -3.293 0.961 2.558", "H -3.751 0.935 1.072"], "intermediate 4": ["F -1.045 -1.931 1.990", "Si -0.797 -0.271 1.702", "F -0.788 0.043 3.344", "F -2.429 0.009 1.534", "O -0.317 1.344 1.295", "Si -0.221 2.662 2.298", "O 0.605 -2.379 -1.286", "P -0.831 -1.798 -1.016", "O -1.761 -2.923 -0.463", "O -1.494 -1.377 -2.340", "O -0.638 -0.656 -0.063", "O -0.712 0.974 -3.048", "O 0.832 1.651 -0.973", "O 1.077 -0.675 1.854", "O 2.426 -0.326 -0.433", "H -1.512 2.915 2.979", "H 0.853 2.503 3.306", "H 0.106 3.813 1.421", "H 0.675 -3.104 -1.935", "H -1.691 -3.019 0.513", "H -1.202 -0.463 -2.701", "H -1.459 1.588 -3.158", "H 0.242 1.418 -1.752", "H -0.219 1.011 -3.886", "H 0.285 1.558 -0.104", "H 1.534 0.923 -0.890", "H 1.643 -0.534 1.041", "H 1.271 -1.570 2.180", "H 2.172 -1.122 -0.937", "H 3.394 -0.263 -0.471"], "saddle 3": ["F -2.220 -1.504 1.489", "Si -2.050 -0.128 0.589", "F -3.409 -0.179 -0.303", "F -2.648 0.748 1.880", "O -1.258 1.255 0.006", "Si -1.553 2.846 0.428", "O 0.468 -2.586 -1.860", "P -0.289 -2.385 -0.530", "O 0.668 -2.431 0.681", "O -1.202 -3.644 -0.378", "O -1.053 -1.068 -0.557", "O 2.203 1.345 1.311", "O 1.110 1.240 -1.024", "O 0.120 -0.319 1.971", "O 1.988 -0.645 -2.619", "H -2.995 3.159 0.320", "H -1.057 3.141 1.791", "H -0.793 3.655 -0.552", "H 1.078 -1.836 -2.181", "H 0.547 -1.624 1.315", "H -1.832 -3.821 -1.101", "H 2.255 2.253 1.654", "H 0.144 1.100 -0.740", "H 3.078 0.953 1.468", "H 1.650 1.262 -0.163", "H 1.435 0.493 -1.621", "H 0.839 0.348 1.851", "H -0.041 -0.392 2.925", "H 2.934 -0.833 -2.495", "H 1.884 -0.404 -3.556"], "saddle 4": ["F -1.956 -1.083 -2.548", "Si -0.858 -0.116 -1.745", "F -1.579 1.283 -2.341", "F 0.275 -0.215 -2.945", "O -0.273 -1.530 -0.846", "Si -0.736 -3.131 -1.124", "O -0.612 2.398 1.091", "P 0.321 2.258 -0.146", "O -0.146 3.359 -1.154", "O 1.772 2.600 0.197", "O 0.224 0.859 -0.730", "O -0.327 0.360 2.715", "O 1.127 -1.158 1.097", "O -2.202 0.005 -0.317", "O 3.253 0.700 0.763", "H 0.099 -3.910 -0.181", "H -0.433 -3.516 -2.516", "H -2.165 -3.324 -0.808", "H -0.544 1.648 1.767", "H -0.874 3.063 -1.740", "H 2.439 1.791 0.428", "H 0.128 0.590 3.543", "H 1.359 -2.004 1.519", "H -1.164 -0.057 2.984", "H 0.454 -1.341 0.129", "H 0.583 -0.632 1.762", "H -1.891 -0.102 0.599", "H -2.774 0.793 -0.328", "H 2.637 -0.062 0.840", "H 3.859 0.478 0.036"]}, "notes_on_the_results": {"doubts": ["The highest point of the climb is held point 1, and no saddle, so the barrier is only a rough one."]}, "run_times": ["search by a learned potential (OrbMol-v2) plus a model of solvation (30 atoms): 986 s on 32 vCPUs (AMD EPYC).", "convergence of saddles, with the descents to their ends, by B3LYP-D4 in C-PCM water, in PySCF, 9 runs (30 atoms): 478 to 1,327 s each on 16 vCPUs (AMD EPYC, Intel Xeon).", "relaxation of the lowest candidates by B3LYP-D4 in C-PCM water, in PySCF, 9 runs (30 atoms): 58 to 787 s each on 16 vCPUs (AMD EPYC, Intel Xeon).", "vibrations by B3LYP-D4 in C-PCM water, in PySCF, 13 runs (30 atoms): 703 to 1,300 s each on 32 vCPUs (AMD EPYC, Intel Xeon).", "def2-TZVPD single points in PySCF, in four functionals in SMD water, and in ωB97M-V also in C-PCM and a vacuum, 17 runs (30 atoms): 682 to 1,497 s each on 8 vCPUs (AMD EPYC, Intel Xeon).", "search by a learned potential (OrbMol-v2) plus a model of solvation, 4 runs (11 to 30 atoms): 78 to 1,318 s each on 16 vCPUs (AMD EPYC, Intel Xeon).", "relaxed scan of a bond by B3LYP-D4 in C-PCM water, in PySCF (30 atoms): 2,991 s on 16 vCPUs (AMD EPYC).", "search by a learned potential (OrbMol-v2) plus a model of solvation, 3 runs (6 to 9 atoms): 18 to 175 s each on 4 vCPUs (AMD EPYC).", "relaxation of the lowest candidates by B3LYP-D4 in C-PCM water, in PySCF, 4 runs (6 to 11 atoms): 17 to 437 s each on 4 vCPUs (AMD EPYC).", "vibrations by B3LYP-D4 in C-PCM water, in PySCF, 3 runs (6 to 9 atoms): 21 to 130 s each on 4 vCPUs (AMD EPYC).", "relaxation of the lowest candidates by B3LYP-D4 in C-PCM water, in PySCF, 2 runs (21 atoms): 169 to 338 s each on 8 vCPUs (AMD EPYC).", "vibrations by B3LYP-D4 in C-PCM water, in PySCF, 3 runs (11 to 21 atoms): 85 to 357 s each on 16 vCPUs (AMD EPYC, Intel Xeon).", "def2-TZVPD single points in PySCF, in four functionals in SMD water, and in ωB97M-V also in C-PCM and a vacuum, 6 runs (6 to 21 atoms): 39 to 501 s each on 4 vCPUs (AMD EPYC, Intel Xeon)."]}